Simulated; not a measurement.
{"material": "amorphous SiO₂/largely crystalline HfO₂ with an oxide layer of 50% Sr and 50% V", "family": "dipole layers between amorphous silica and largely crystalline hafnia", "design": {"dopant": "V", "codopant": "Sr", "share": 50}, "added_cations_1e14_per_cm2": {"Sr": 3.63, "V": 3.63}, "method": "Learned potentials made this structure. NEP89 quenched the two films, and PET-MAD relaxed them, and then, with every mass set to 25 u, melted the middle of the stack at 5000 K, held it at 3200 K for 4.5 ps, cooled it to 1400 K in 9 ps and then to 100 K, and relaxed it. r²SCAN at 500 eV (PAW, Γ point, dipole correction) then relaxed it for up to 12 steps, towards 0.12 eV/Å. Atoms tagged 0 stayed where the potentials put them, and those tagged 2 moved as one body. The undoped stacks' and crystalline oxides' values were calculated beforehand in the DFT code, with the same PAW files. A threshold shift is the vacuum step of a blank, which is the same stack with a layer of HfO₂, less this stack's.", "check_against_measurements": "This method missed its check: for six elements, differences between mean shifts were 0.32 V off, where 0.25 was allowed and predicting no change gives 0.44. That supports a large change's direction, and not its size. The other quantities are unchecked. Measured with Sr alone, in other stacks: the most negative of five caps of unknown dose (Kirsch et al., Applied Physics Letters, 2008), whose shifts were 0.25 to 0.6 V in size (Sivasubramani et al., VLSI Symposium 2007). No measured shift was compared for V.", "limits": "There is no silicon channel, gate metal or fixed charge, and the layer was put at the interface by hand. The potentials have no explicit long-range electrostatics. PET-MAD's energies favour large dipoles more than r²SCAN's do, so it probably exaggerates differences between layers. The slab's free faces can set its gap. The melt's height is fixed by an assumed volume for each oxide, which the added thickness mostly repeats.", "note": "This is one small glass. Its step scatters from glass to glass by 0.6 to 1.2 V, depending on the layer, so only the mean of many is a prediction. A state's shares are as the DFT code divides it among the atoms, and another division would give other shares.", "zero_of_the_shifts": "The blank only adds HfO₂ to HfO₂, which should shift nothing, yet its vacuum step lies 0.26 ± 0.05 V from that of the stack with no layer, for an unknown cause. So the zero of these shifts is unsure by about that much, and those from the blank were mostly more negative than the measured ones.", "threshold_shift_of_all_cells_V": {"mean": -0.648, "standard_error": 0.08, "cells": 126, "mean_from_the_stack_with_no_layer": -0.387}, "r2SCAN": {"vacuum_step_hafnia_less_silica_eV": -0.379, "slab_gap_eV": 1.328, "highest_filled_state_shares": {"Si": 0.0, "O": 0.95, "Hf": 0.05, "V": 0.0, "Sr": 0.0}, "lowest_empty_state_shares": {"Si": 0.0, "O": 0.27, "Hf": 0.01, "V": 0.71, "Sr": 0.0}, "threshold_shift_V": -1.101, "largest_force_left_eV_per_angstrom": 0.763, "dopants": {"Sr": {"effective_coordination_number": 5.31, "oxygen_bond_angstrom": 2.563, "share_of_its_oxygens_on_Si": 0.36, "share_of_its_oxygens_on_Hf": 0.55}, "V": {"effective_coordination_number": 3.81, "oxygen_bond_angstrom": 1.73, "share_of_its_oxygens_on_Si": 0.14, "share_of_its_oxygens_on_Hf": 0.57}}, "Si_O_Si_bridges": 43, "oxygens_on_one_Si": 11, "O_O_bonds": 0}, "structure_from_the_learned_potentials": {"cell_angstrom": [10.5, 10.5, 30.0], "elements": "Si O Si O O O O O O Si O O Si O O O Si O O O Si O O O Si O O O O O Si O Si Si Si Si Si Si O O O O O Si Si O O O Si O O Si O Si Si O O Si O Si O O O O Si O O O O O Si O O Hf O O O O O O O O Hf Hf O Hf O O Hf O O O O O O O O O Hf Hf Hf Hf Hf Hf Hf O Hf O O O O O Hf Hf Hf Hf O O O Hf O O O Hf O O O Hf O O O O O Hf Hf O O O O Hf O Hf O O V V O O O O O O O O Sr Sr O Sr O V V O O O Sr O", "tags": "0010100110000100011111110000010100001110001101101101011001100100011011102112212211121121212121122212121112211112112122112222112222121221121212211111111111111111111111", "positions_angstrom": [[4.132, 8.754, 6.155], [2.688, 8.373, 5.453], [1.017, 7.412, 11.686], [7.721, 10.191, 6.516], [10.046, 6.872, 11.998], [3.812, 10.216, 6.762], [1.936, 1.716, 6.273], [4.417, 2.34, 10.523], [2.191, 10.412, 19.122], [5.612, 3.394, 6.866], [0.353, 2.418, 8.363], [10.269, 0.332, 6.869], [8.254, 7.881, 8.69], [9.558, 2.964, 10.525], [8.756, 3.938, 8.125], [3.432, 5.638, 8.573], [9.342, 2.672, 8.956], [3.481, 9.396, 12.272], [1.408, 6.591, 10.315], [7.021, 2.843, 10.704], [2.527, 5.752, 13.763], [5.197, 4.746, 10.876], [8.804, 2.948, 12.931], [3.587, 7.824, 10.036], [0.407, 1.832, 6.824], [3.043, 1.366, 8.542], [9.001, 9.326, 8.673], [4.945, 4.82, 6.443], [0.233, 7.231, 5.774], [4.489, 10.258, 10.044], [9.237, 6.753, 6.213], [0.559, 2.567, 15.084], [8.638, 3.799, 6.498], [2.546, 6.866, 9.198], [3.883, 5.871, 7.018], [1.753, 7.31, 6.3], [4.33, 8.925, 10.951], [6.118, 7.635, 12.942], [5.721, 8.449, 11.593], [9.83, 2.774, 5.997], [2.514, 5.866, 6.123], [5.71, 3.415, 8.471], [2.268, 0.885, 11.051], [2.067, 10.183, 12.185], [7.04, 8.724, 6.297], [5.81, 3.663, 13.239], [1.024, 9.045, 11.626], [8.46, 1.379, 8.478], [5.6, 3.371, 10.102], [7.663, 7.224, 12.77], [4.424, 7.41, 7.043], [8.522, 6.621, 11.556], [5.634, 8.903, 5.492], [4.966, 4.768, 12.52], [8.298, 3.452, 11.517], [9.16, 6.843, 7.836], [8.917, 5.226, 5.785], [3.555, 1.083, 10.03], [8.105, 7.365, 10.186], [3.354, 1.25, 6.974], [6.888, 8.104, 7.818], [8.234, 5.061, 11.381], [7.098, 3.296, 6.201], [4.581, 2.198, 6.462], [8.854, 0.055, 7.628], [1.688, 0.467, 13.539], [6.118, 8.519, 14.337], [1.863, 7.658, 7.92], [5.198, 6.324, 13.031], [3.309, 4.676, 12.809], [1.496, 1.497, 19.316], [8.114, 7.74, 5.55], [9.085, 1.502, 24.493], [6.53, 1.538, 19.357], [3.128, 3.512, 15.989], [6.276, 1.499, 24.543], [9.086, 5.004, 24.491], [8.123, 8.132, 20.64], [1.346, 3.25, 22.731], [3.841, 8.5, 24.494], [5.286, 10.32, 18.891], [10.393, 4.605, 20.118], [1.38, 0.587, 15.614], [10.38, 10.248, 24.12], [4.803, 1.296, 16.074], [3.927, 3.319, 20.348], [3.836, 1.506, 24.489], [10.1, 8.886, 17.732], [7.713, 1.501, 23.02], [3.429, 7.715, 18.607], [3.877, 6.75, 22.534], [4.959, 2.815, 18.461], [9.092, 8.502, 24.494], [8.858, 7.964, 15.255], [2.606, 5.093, 20.778], [3.833, 5.004, 24.494], [6.275, 5.0, 24.544], [3.871, 3.257, 22.534], [9.694, 6.95, 16.741], [5.13, 6.751, 24.12], [9.314, 6.52, 20.375], [2.464, 5.002, 23.018], [9.041, 3.088, 20.422], [1.447, 5.141, 19.119], [4.063, 6.93, 20.419], [6.596, 3.251, 22.73], [10.383, 6.751, 24.115], [0.817, 1.184, 17.582], [7.737, 1.594, 20.951], [8.026, 5.014, 20.866], [7.868, 0.062, 18.723], [9.122, 3.25, 22.536], [1.672, 8.549, 18.198], [9.38, 0.32, 17.382], [7.713, 5.001, 23.02], [3.858, 10.23, 20.446], [9.125, 10.249, 22.536], [1.026, 5.001, 24.541], [8.803, 6.352, 18.384], [6.813, 8.851, 19.306], [1.026, 1.5, 24.547], [6.282, 8.502, 24.545], [6.599, 10.25, 22.728], [5.125, 3.251, 24.118], [9.296, 5.002, 15.812], [10.474, 1.738, 19.863], [6.601, 6.752, 22.733], [5.133, 10.249, 24.118], [1.349, 10.251, 22.732], [3.876, 10.248, 22.537], [0.743, 7.015, 19.542], [9.126, 6.752, 22.534], [7.505, 10.3, 16.114], [2.468, 8.502, 23.02], [2.462, 1.501, 23.021], [5.039, 1.627, 20.716], [2.53, 1.467, 20.855], [1.352, 6.753, 22.726], [8.991, 2.381, 16.676], [10.376, 3.25, 24.12], [8.133, 10.224, 13.528], [7.717, 8.501, 23.021], [1.032, 8.499, 24.543], [2.751, 8.525, 20.958], [7.784, 9.267, 14.78], [2.428, 5.155, 16.28], [4.99, 5.1, 20.094], [5.324, 8.462, 20.642], [3.166, 5.309, 17.764], [0.823, 4.25, 17.27], [3.368, 6.178, 15.149], [2.033, 7.005, 12.88], [5.919, 3.731, 16.182], [7.745, 3.073, 18.886], [6.623, 5.151, 18.267], [4.79, 9.076, 16.573], [10.111, 10.465, 15.543], [7.149, 2.194, 14.525], [6.351, 7.674, 17.896], [4.637, 2.829, 16.69], [10.136, 3.544, 16.179], [1.328, 4.988, 14.518], [2.311, 9.517, 16.473], [1.186, 6.772, 16.891], [0.801, 2.903, 12.726], [2.278, 2.993, 19.054]]}, "structure_after_r2SCAN": {"cell_angstrom": [10.5, 10.5, 30.0], "elements": "Si O Si O O O O O O Si O O Si O O O Si O O O Si O O O Si O O O O O Si O Si Si Si Si Si Si O O O O O Si Si O O O Si O O Si O Si Si O O Si O Si O O O O Si O O O O O Si O O Hf O O O O O O O O Hf Hf O Hf O O Hf O O O O O O O O O Hf Hf Hf Hf Hf Hf Hf O Hf O O O O O Hf Hf Hf Hf O O O Hf O O O Hf O O O Hf O O O O O Hf Hf O O O O Hf O Hf O O V V O O O O O O O O Sr Sr O Sr O V V O O O Sr O", "tags": "0010100110000100011111110000010100001110001101101101011001100100011011102112212211121121212121122212121112211112112122112222112222121221121212211111111111111111111111", "positions_angstrom": [[4.132, 8.754, 6.155], [2.688, 8.373, 5.453], [0.875, 7.316, 11.569], [7.721, 10.191, 6.516], [9.882, 6.874, 11.885], [3.812, 10.216, 6.762], [1.936, 1.716, 6.273], [4.347, 2.321, 10.53], [1.5, 9.916, 18.812], [5.612, 3.394, 6.866], [0.353, 2.418, 8.363], [10.269, 0.332, 6.869], [8.254, 7.881, 8.69], [9.496, 2.869, 10.538], [8.756, 3.938, 8.125], [3.432, 5.638, 8.573], [9.342, 2.672, 8.956], [3.371, 9.302, 12.254], [1.372, 6.488, 10.247], [6.917, 2.774, 10.698], [2.137, 5.514, 13.589], [5.091, 4.739, 10.82], [8.594, 2.862, 12.905], [3.554, 7.818, 10.019], [0.407, 1.832, 6.824], [3.043, 1.366, 8.542], [9.001, 9.326, 8.673], [4.945, 4.82, 6.443], [0.233, 7.231, 5.774], [4.463, 10.244, 10.086], [9.237, 6.753, 6.213], [-0.065, 2.059, 14.792], [8.638, 3.799, 6.498], [2.546, 6.866, 9.198], [3.883, 5.871, 7.018], [1.753, 7.31, 6.3], [4.287, 8.891, 10.959], [5.945, 7.494, 12.931], [5.646, 8.366, 11.586], [9.83, 2.774, 5.997], [2.514, 5.866, 6.123], [5.71, 3.415, 8.471], [2.211, 0.8, 11.03], [1.929, 10.03, 12.078], [7.04, 8.724, 6.297], [5.527, 3.61, 13.176], [0.963, 8.926, 11.367], [8.46, 1.379, 8.478], [5.521, 3.356, 10.09], [7.44, 6.951, 12.707], [4.424, 7.41, 7.043], [8.372, 6.53, 11.485], [5.634, 8.903, 5.492], [4.713, 4.722, 12.442], [8.206, 3.389, 11.475], [9.16, 6.843, 7.836], [8.917, 5.226, 5.785], [3.51, 1.052, 10.039], [7.971, 7.347, 10.153], [3.354, 1.25, 6.974], [6.888, 8.104, 7.818], [8.203, 4.972, 11.206], [7.098, 3.296, 6.201], [4.581, 2.198, 6.462], [8.854, 0.055, 7.628], [1.363, 0.152, 13.431], [5.915, 8.356, 14.299], [1.863, 7.658, 7.92], [4.899, 6.264, 13.002], [3.051, 4.57, 12.608], [0.753, 1.002, 18.958], [8.114, 7.74, 5.55], [8.223, 0.94, 24.111], [5.743, 0.939, 18.976], [2.457, 2.996, 15.428], [5.414, 0.938, 24.161], [8.224, 4.442, 24.109], [7.206, 7.574, 20.337], [0.484, 2.689, 22.35], [2.98, 7.938, 24.112], [4.51, 9.738, 18.519], [9.509, 4.045, 19.463], [0.896, -0.082, 15.513], [9.518, 9.687, 23.738], [3.19, 0.457, 15.87], [3.12, 2.764, 20.004], [2.974, 0.945, 24.107], [9.474, 8.496, 17.685], [6.852, 0.939, 22.638], [2.53, 6.776, 18.343], [3.016, 6.188, 22.152], [4.034, 2.13, 18.086], [8.23, 7.94, 24.112], [8.375, 7.62, 15.13], [1.833, 4.589, 20.428], [2.972, 4.442, 24.113], [5.413, 4.438, 24.162], [3.009, 2.696, 22.152], [9.011, 6.437, 16.542], [4.268, 6.189, 23.738], [8.417, 5.983, 20.019], [1.603, 4.44, 22.636], [8.192, 2.573, 20.009], [0.686, 4.684, 18.74], [3.352, 6.28, 20.091], [5.734, 2.689, 22.349], [9.521, 6.189, 23.734], [0.323, 0.772, 17.252], [6.934, 1.053, 20.56], [7.212, 4.409, 20.495], [7.101, -0.542, 18.397], [8.26, 2.688, 22.155], [0.906, 7.966, 18.308], [8.797, -0.106, 17.32], [6.851, 4.439, 22.638], [3.128, 9.704, 20.093], [8.263, 9.688, 22.154], [0.165, 4.44, 24.159], [7.843, 6.002, 18.055], [5.976, 8.254, 18.91], [0.164, 0.938, 24.165], [5.421, 7.94, 24.164], [5.738, 9.688, 22.346], [4.264, 2.689, 23.736], [8.726, 4.623, 15.578], [9.608, 1.08, 19.294], [5.739, 6.19, 22.351], [4.271, 9.687, 23.736], [0.488, 9.69, 22.35], [3.014, 9.686, 22.155], [-0.173, 6.477, 19.392], [8.264, 6.19, 22.152], [7.065, 10.246, 15.864], [1.607, 7.94, 22.638], [1.6, 0.94, 22.639], [4.229, 1.043, 20.357], [1.679, 0.966, 20.501], [0.49, 6.191, 22.344], [8.462, 1.995, 16.489], [9.514, 2.688, 23.738], [7.79, 10.014, 13.27], [6.856, 7.939, 22.639], [0.171, 7.938, 24.161], [1.87, 7.982, 20.463], [7.656, 9.195, 14.675], [1.799, 4.546, 16.02], [4.261, 4.469, 19.743], [4.478, 7.942, 20.278], [2.633, 4.527, 17.426], [0.326, 3.66, 16.837], [2.812, 5.812, 15.075], [1.788, 6.914, 12.848], [5.068, 2.469, 15.764], [6.874, 2.515, 18.492], [5.735, 4.53, 17.758], [3.843, 8.105, 16.079], [9.485, 9.988, 15.416], [6.769, 1.79, 14.052], [5.356, 7.008, 17.603], [3.62, 1.994, 16.352], [9.534, 3.061, 15.798], [0.873, 4.64, 14.091], [1.472, 8.74, 16.348], [0.455, 6.07, 16.906], [0.664, 2.601, 12.624], [1.452, 2.543, 18.788]]}, "run_times": ["melt and quench of 2 cells with the learned potential PET-MAD, 64 runs (166 atoms): 2,007 to 5,670 s each on 4 vCPUs (AMD EPYC, Intel Xeon).", "r²SCAN relaxation, 128 runs (166 atoms): 115 to 1,144 s each on 16 vCPUs (AMD EPYC, Intel Xeon).", "HSE06 single point, 4 runs (166 atoms): 723 to 1,045 s each on 16 vCPUs (AMD EPYC, Intel Xeon)."]}